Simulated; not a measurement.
{"material": "AgAuTe4", "space_group": "P2/c (13)", "method": "Plane-wave PAW DFT in our DFT code, on a perfect, fully ordered crystal, which may really be disordered, or stable only at another pressure or temperature. The main method, r²SCAN, relaxed it at 0 K within its space group, and searched its primitive cell for a lower electronic or magnetic state. Its Fermi surface is in r²SCAN, PBEsol, LAK (the meta-GGA of Lebeda, Aschebrock and Kümmel), HSE06 and r²SCAN with spin–orbit coupling, all from that structure and any moments, with no further search. Spin–orbit coupling is left out unless it's named. The interpolated bands were cut into sheets at a row of energies, for a thermal mean at 295 K, and Chambers's formula was summed over the electrons' semiclassical orbits on them, without magnetic breakdown. Except in any section on phonons, the scattering isn't calculated. Every state is assumed to have either the same mean free path λ or the same relaxation time, whose size then cancels from the weak-field Hall coefficient. The Hall tensors for assumed scattering in r²SCAN, PBEsol, LAK and r²SCAN with spin–orbit coupling, at 295 K, and any bands' parts of them, come instead from further runs, in which our own code summed the weak-field limit of Chambers's formula over the sheets' triangles, with no orbits. Those sheets were cut at the usual accuracy.", "definitions": "The Hall tensor R is that of E = (R B) × J, and is negative for electrons. Its mean is a third of its trace. The Hall density is 1/|eR|, from that mean, and counts the carriers only for a single round pocket. ρλ is the resistivity times an equal path, and its mean is that of the mean conductivity. The Hall mobility is the size of the mean R over the mean resistivity, so in an anisotropic metal it mixes directions. It's left out where the anisotropy is extreme, or puts it above the mobility for every choice of axes. The ballistic conductance is per area of the named plane. x lies along a, y in the plane of a and b, and z at right angles to both.", "tests": "Our tests, as shares of a Hall tensor's largest component (or of 0.5e-10 m³/C, if that is more), for assumed scattering: in the main method, finer meshes and sheets moved about 4,000 metals' tensors at 0 K by a median 0.3%, about one in 100 by over 10%, and the worst by 56%. Our own sum over the triangles stands in for the orbits where the usual sheets failed, where ρλ differs over tenfold between directions, or where the tensors at 0 and 295 K lie very far apart. In PBEsol, VASP with BoltzTraP2 repeated 131 cells of up to 8 atoms within a median 2.5% for equal paths and 5% for equal times, though a tenth were over about 20% off, and the worst 73%. The finer settings moved the mean transverse magnetoresistance at 100 T nm by a median 0.3% of itself and up to 20%, where it's over 0.001%. HSE06's k-mesh is twice as coarse as the others', and neither it nor the phonons' meshes were tested.", "lab_check": "Our Hall coefficients missed their lab check, which was fixed beforehand for equal paths. In 15 nonmagnetic compounds at room temperature, two of them silicides and none an aluminide, the main method's differed from the measured ones by a median 59%, with one sign wrong, and 5 of 14 elements' signs were wrong too. For equal times the compounds' differed by 57%, with no sign wrong. With the phonons' own scattering they differed by 39%, with no sign wrong, in the 14 that gave a value. Most of the measurements are of films or were read off figures, and three doubtful ones were left out. Other studies of three of our worst misses, which we looked for only afterwards, differ from those used by up to tenfold and lie nearer to ours, so these figures may overstate our errors up to twofold.", "doubts": ["Dispersion may matter to its structure, and was left out, so any weakly bound layers or chains may lie too far apart.", "Some of these results are doubtful; see the notes after them."], "with_the_phonons'_scattering": "Its phonons weren't calculated, so its stability is unchecked too.", "Hall_coefficient_at_295_K_for_assumed_scattering_1e-10_m3_C": {"r²SCAN": {"equal_mean_free_paths": {"xx": 180.0, "xz": 553.0, "yy": -189.0, "zx": 526.0, "zz": 512.0, "mean": 168.0}, "equal_relaxation_times": {"xx": 66.3, "xz": 664.0, "yy": -396.0, "zx": 603.0, "zz": 509.0, "mean": 59.8}}, "PBEsol": {"equal_mean_free_paths": {"xx": 5.35, "xz": 103.0, "yy": -91.9, "zx": 103.0, "zz": 125.0, "mean": 13.0}, "equal_relaxation_times": {"xx": -17.3, "xz": 148.0, "yy": -112.0, "zx": 144.0, "zz": 106.0, "mean": -7.98}}, "LAK": {"equal_mean_free_paths": {"xx": 386.0, "xz": 2140.0, "yy": -948.0, "zx": 1950.0, "zz": 1170.0, "mean": 203.0}, "equal_relaxation_times": {"xx": -142.0, "xz": 2520.0, "yy": -1940.0, "zx": 2190.0, "zz": 1080.0, "mean": -336.0}}, "r²SCAN with spin–orbit coupling": {"equal_mean_free_paths": {"xx": 205.0, "xz": 772.0, "yy": -168.0, "zx": 698.0, "zz": 576.0, "mean": 204.0}, "equal_relaxation_times": {"xx": -16.2, "xz": 932.0, "yy": -613.0, "zx": 799.0, "zz": 510.0, "mean": -39.6}}}, "no_result": {"HSE06": "It has a gap, or at least no Fermi surface that could be resolved at 0 K."}, "its_mean_for_equal_paths": {"sign": "All 4 methods with a value have it positive, though they share that assumption.", "range_across_methods_1e-10_m3_C": 191.0, "as_percent_of_their_mean_size": 130.0, "equal_times_give_the_opposite_sign_in": ["PBEsol", "LAK", "r²SCAN with spin–orbit coupling"]}, "from_that_mean": {"r²SCAN": {"sign": "as of holes", "Hall_density_1e22_per_cm3": 0.0372, "Hall_density_per_atom": 0.011, "Hall_mobility_for_each_nm_of_path_cm2_V_s": 2.05}}, "by_band_in_r²SCAN_for_equal_paths": {"about": "The bands near the Fermi level, upwards in energy, but for those with next to no part. Two that a screw axis sticks together on a face of the zone count as one.", "bands": [{"percent_of_the_conductivity": 0.1, "part_of_the_mean_Hall_coefficient_1e-10_m3_C": 2.84}, {"percent_of_the_conductivity": 49.6, "part_of_the_mean_Hall_coefficient_1e-10_m3_C": 962.0}, {"percent_of_the_conductivity": 50.2, "part_of_the_mean_Hall_coefficient_1e-10_m3_C": -794.0}, {"percent_of_the_conductivity": 0.1, "part_of_the_mean_Hall_coefficient_1e-10_m3_C": -2.94}]}, "magnetoresistance": {"about": "The rise of the resistivity in a field, in % and to no finer than 0.001, for equal paths. It depends only on the field times the path. A mean is over fields and currents along x, y and z. These values have no lab check.", "transverse_mean": {"r²SCAN": {"100 T nm": 6.4, "1000 T nm": 350.0}, "PBEsol": {"100 T nm": 4.7, "1000 T nm": 230.0}, "LAK": {"100 T nm": 9.3, "1000 T nm": 500.0}, "r²SCAN with spin–orbit coupling": {"100 T nm": 7.0, "1000 T nm": 390.0}}, "longitudinal_mean": {"r²SCAN": {"100 T nm": 1.6, "1000 T nm": 15.0}, "PBEsol": {"100 T nm": 1.8, "1000 T nm": 25.0}, "LAK": {"100 T nm": 1.3, "1000 T nm": 9.7}, "r²SCAN with spin–orbit coupling": {"100 T nm": 1.4, "1000 T nm": 12.0}}, "in_r²SCAN_at_100_T_nm": {"field along x": {"current along x": 1.3, "current along y": 5.7, "current along z": 4.7}, "field along y": {"current along x": 8.9, "current along y": 2.5, "current along z": 9.1}, "field along z": {"current along x": 4.2, "current along y": 5.6, "current along z": 0.96}}}, "Fermi_surface": {"r²SCAN": {"rho_lambda_1e-16_ohm_m2": {"xx": 670.0, "xz": -20.8, "yy": 1360.0, "zx": -20.8, "zz": 692.0, "mean": 816.0}, "mean_speed_1e5_m_s": 3.27, "ballistic_conductance_1e15_S_m2": {"(001)": 0.0103, "(100)": 0.0104, "(010)": 0.00616, "(110)": 0.00791, "(101)": 0.0103, "(011)": 0.00764, "(111)": 0.00879}}, "PBEsol": {"rho_lambda_1e-16_ohm_m2": {"xx": 286.0, "xz": -9.8, "yy": 537.0, "zx": -9.8, "zz": 275.0, "mean": 333.0}, "mean_speed_1e5_m_s": 3.72, "ballistic_conductance_1e15_S_m2": {"(001)": 0.0257, "(100)": 0.0251, "(010)": 0.0155, "(110)": 0.0196, "(101)": 0.0254, "(011)": 0.019, "(111)": 0.0218}}, "LAK": {"rho_lambda_1e-16_ohm_m2": {"xx": 1990.0, "xz": -67.4, "yy": 4120.0, "zx": -67.4, "zz": 2170.0, "mean": 2490.0}, "mean_speed_1e5_m_s": 2.83, "ballistic_conductance_1e15_S_m2": {"(001)": 0.0033, "(100)": 0.00345, "(010)": 0.00204, "(110)": 0.0026, "(101)": 0.00336, "(011)": 0.00249, "(111)": 0.00287}}, "r²SCAN with spin–orbit coupling": {"rho_lambda_1e-16_ohm_m2": {"xx": 863.0, "xz": -24.2, "yy": 1910.0, "zx": -24.2, "zz": 942.0, "mean": 1090.0}, "mean_speed_1e5_m_s": 3.05, "ballistic_conductance_1e15_S_m2": {"(001)": 0.00757, "(100)": 0.0079, "(010)": 0.00442, "(110)": 0.00584, "(101)": 0.00769, "(011)": 0.00558, "(111)": 0.00648}}}, "at_0_K": {"Hall_coefficient_1e-10_m3_C": {"r²SCAN": {"equal_mean_free_paths": {"xx": 571.0, "xz": 889.0, "yy": -12.6, "zx": 785.0, "zz": 831.0, "mean": 463.0}, "equal_relaxation_times": {"xx": 420.0, "xz": 1130.0, "yy": -514.0, "zx": 923.0, "zz": 832.0, "mean": 246.0}}, "PBEsol": {"equal_mean_free_paths": {"xx": 72.0, "xz": 183.0, "yy": -46.8, "zx": 177.0, "zz": 250.0, "mean": 91.9}, "equal_relaxation_times": {"xx": 39.0, "xz": 232.0, "yy": -108.0, "zx": 210.0, "zz": 227.0, "mean": 52.4}}, "LAK": {"equal_mean_free_paths": {"xx": 14600.0, "xz": 10400.0, "yy": 5700.0, "zx": 8460.0, "zz": 13200.0, "mean": 11200.0}, "equal_relaxation_times": {"xx": -7300.0, "xz": 12300.0, "yy": -18600.0, "zx": 9370.0, "zz": -8510.0, "mean": -11500.0}}, "HSE06": "It has a gap, or at least no Fermi surface that could be resolved at 0 K.", "r²SCAN with spin–orbit coupling": {"equal_mean_free_paths": {"xx": 1190.0, "xz": 1270.0, "yy": 465.0, "zx": 1070.0, "zz": 1250.0, "mean": 969.0}, "equal_relaxation_times": {"xx": 267.0, "xz": 1620.0, "yy": -1120.0, "zx": 1270.0, "zz": 534.0, "mean": -106.0}}}, "largest_change_of_a_component_with_finer_meshes_and_sheets_in_r²SCAN": {"equal_mean_free_paths": {"1e-10_m3_C": 3.7, "percent_of_the_largest_component": 0.4}, "equal_relaxation_times": {"1e-10_m3_C": 6.0, "percent_of_the_largest_component": 0.5}}}, "copper_calculated_likewise": {"Hall_coefficient_at_295_K_1e-10_m3_C": {"with_the_phonons'_scattering": {"r²SCAN": -0.399, "PBEsol": -0.389, "RPBE": -0.477}, "equal_mean_free_paths": {"r²SCAN": -0.357, "PBEsol": -0.358, "LAK": -0.35, "HSE06": -0.375}, "equal_relaxation_times": {"r²SCAN": -0.452, "PBEsol": -0.453, "LAK": -0.444, "HSE06": -0.472}}, "transverse_magnetoresistance_at_100_T_nm_percent": {"r²SCAN": 0.027, "PBEsol": 0.027, "LAK": 0.027, "HSE06": 0.028}}, "structure_in_r²SCAN": {"conventional_cell": {"lengths_A": [9.0017, 4.6173, 10.2493], "angles_deg": [90.0, 123.91, 90.0]}, "primitive_vectors_A": [[9.0017, 0.0, 0.0], [0.0, 4.6173, 0.0], [-5.7176, 0.0, 8.5063]], "fractional_sites": [["Ag", 0.0, 0.0245, 0.25], ["Ag", 0.0, 0.9755, 0.75], ["Au", 0.5, 0.5, 0.0], ["Au", 0.5, 0.5, 0.5], ["Te", 0.2062, 0.4618, 0.2061], ["Te", 0.7938, 0.4618, 0.2939], ["Te", 0.7938, 0.5382, 0.7939], ["Te", 0.2062, 0.5382, 0.7061], ["Te", 0.3053, 0.1106, 0.0428], ["Te", 0.6947, 0.1106, 0.4572], ["Te", 0.6947, 0.8894, 0.9572], ["Te", 0.3053, 0.8894, 0.5428]]}, "notes_on_the_results": {"doubts": ["In r²SCAN, PBEsol, LAK and r²SCAN with spin–orbit coupling its Fermi surface is small, so a slight shift of its bands or slight doping could change these values greatly.", "It has a gap, or nearly one, in HSE06, so it may be no metal. A hybrid's coarse mesh can open a false gap.", "In r²SCAN its bands' parts of the mean Hall coefficient for equal paths nearly cancel, so unequal scattering could change even its sign.", "In r²SCAN its ρλ differs 2.1-fold between directions, so a polycrystal's Hall coefficient can lie far from this mean."]}, "run_times": ["r²SCAN relaxation of the crystal, with a search for lower electronic states, in our DFT code (12 atoms): 431 s on 32 vCPUs (AMD EPYC 9755).", "r²SCAN Fermi sheets at 295 K, with their orbits in a magnetic field, in our DFT code (12 atoms): 179 s on 16 vCPUs (Intel Xeon).", "r²SCAN Fermi sheets at 0 K, with their orbits in a magnetic field, in our DFT code, 2 runs (12 atoms): 35 to 83 s each on 16 vCPUs (AMD EPYC).", "PBEsol Fermi sheets at 295 K, with their orbits in a magnetic field, in our DFT code (12 atoms): 56 s on 16 vCPUs (AMD EPYC).", "PBEsol Fermi sheets at 0 K, with their orbits in a magnetic field, in our DFT code (12 atoms): 53 s on 16 vCPUs (AMD EPYC).", "LAK Fermi sheets at 295 K, with their orbits in a magnetic field, in our DFT code (12 atoms): 105 s on 16 vCPUs (Intel Xeon).", "LAK Fermi sheets at 0 K, with their orbits in a magnetic field, in our DFT code (12 atoms): 93 s on 16 vCPUs (Intel Xeon).", "HSE06 Fermi sheets at 295 K, with their orbits in a magnetic field, in our DFT code (12 atoms): 467 s on 16 vCPUs (Intel Xeon).", "HSE06 Fermi sheets at 0 K, with their orbits in a magnetic field, in our DFT code (12 atoms): 159 s on 16 vCPUs (AMD EPYC).", "r²SCAN with spin–orbit coupling Fermi sheets at 295 K, with their orbits in a magnetic field, in our DFT code (12 atoms): 756 s on 16 vCPUs (Intel Xeon).", "r²SCAN with spin–orbit coupling Fermi sheets at 0 K, with their orbits in a magnetic field, in our DFT code (12 atoms): 217 s on 16 vCPUs (AMD EPYC).", "r²SCAN Fermi sheets at 295 K, for the sum over their triangles, in our DFT code (12 atoms): 269 s on 16 vCPUs (AMD EPYC).", "PBEsol Fermi sheets at 295 K, for the sum over their triangles, in our DFT code (12 atoms): 112 s on 16 vCPUs (AMD EPYC).", "LAK Fermi sheets at 295 K, for the sum over their triangles, in our DFT code (12 atoms): 366 s on 16 vCPUs (Intel Xeon).", "r²SCAN with spin–orbit coupling Fermi sheets at 295 K, for the sum over their triangles, in our DFT code, in which at least one calculation stopped for want of memory (12 atoms): 533 s on 16 vCPUs (Intel Xeon).", "r²SCAN with spin–orbit coupling Fermi sheets at 295 K, for the sum over their triangles, in our DFT code (12 atoms): 589 s on 32 vCPUs (Intel Xeon)."]}